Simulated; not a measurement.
{"formula": "Y2Co(SO4)2(TeO3)2", "space_group": "P-1", "property": "lattice thermal conductivity", "of": {"temperature_K": 300}, "method": {"name": "the phonons' Boltzmann equation with three-phonon, four-phonon and isotope scattering but none by spins, and wave-like tunnelling between branches, on forces from r²SCAN+U", "program": "The DFT code, and phono3py 4.13, with our own scripts for the force constants, the four-phonon rates and the isotopes' scattering", "known_error": "In our test of r²SCAN near 300 K on 44 crystals that are bonded in three dimensions, it lay typically 13% above single crystals' measured values and 50% above polycrystals', and one in ten was off by a factor of 2. None of those was a metal or a magnet, or held hydrogen. Our first tests had four-phonon rates from the quartic constants alone. With this record's method, on r²SCAN's or r²SCAN+rVV10's forces from the DFT code, 68 crystals' conductivities near 300 K lay a median of 12% above their measured values, and missed them by a factor of 1.3 on average. Most of those have no molecular ion."}, "notes": ["The crystal is taken as perfectly ordered, and any mixing of its elements on one kind of site, as in a solid solution, would usually lower the conductivity, and greatly if their masses differ widely.", "The conductivity is a mean over directions, for the perfect lattice as it is at 0 K, whether or not that survives to this temperature.", "The force constants were fitted to the forces in 142 randomly displaced supercells, with Born charges found by perturbation theory with PBEsol+U, on the crystal as relaxed in that, with a U of 3.32 eV on Co.", "The forces are those of the ferromagnetic state that was calculated, at 0 K. Heat that the spins carry is left out, and so is their scattering of phonons. That scattering would lower the lattice's part, above all where the spins are disordered. In our test at 300 K, MnF₂, MnO and MnTe, and NiO and Fe₂O₃ with a U, came out at 0.7 to 1.4 times their measured conductivities, but Cr₂O₃ at 3.4 times.", "The strongest bonds set the cubic forces' share, which says little of a loosely held atom.", "The carriers' medians are weighted by the heat that each mode carries, and that of the free path needn't be the product of the other two. These medians follow whichever modes still carry the heat, so more scattering can raise them.", "The carriers' speed along a direction is only its part that way, and the figures that name no direction are of the mean.", "Branches are counted from the lowest at each wavevector.", "The phonons' mesh has 225 wavevectors, and a listed mode's share of the heat is that of all its equivalent wavevectors together. The modes nearest Γ also stand for the longer waves that the mesh misses, so their shares, and those of the lowest frequencies, depend on the mesh.", "Tunnelling between branches is in the conductivity, and is left out of the shares of the heat and of the medians.", "An element's sites are numbered in the order in which the structure lists them.", "The heat capacity and the diffusivity too are the vibrations' alone.", "Wavevectors q are in the reciprocal axes of the conventional cell.", "The values leave out spin–orbit coupling.", "The remaining notes are on the crystal's structure and ground state.", "A crystal with this formula and space group has been made, but this one began from another, predicted structure, and needn't have the same arrangement of atoms.", "In our tests on oxides, the gap in r²SCAN with a U missed measured ones by 0.5 eV on average, and was about as often too wide as too narrow.", "r²SCAN+U can choose the wrong magnetic order, or give one to a crystal that really has none."], "caution": "The crystal's structure or ground state is in some doubt; see the notes after the results.", "values": {"conductivity_W_per_m_K": 1.9, "conductivity_by_axis_W_per_m_K": {"a": 2.5, "b": 1.9, "c": 1.4}, "principal_conductivities_W_per_m_K": [1.3, 1.6, 2.7], "isotopically_pure_conductivity_W_per_m_K": 1.9, "conductivity_in_100_nm_grains_W_per_m_K": 1.6, "conductivity_by_axis_within_one_100_nm_grain_W_per_m_K": {"a": 2.1, "b": 1.6, "c": 1.2}, "frequency_below_which_heat_is_carried_in_100_nm_grains_cm-1": {"50%": 51, "90%": 220}, "percent_of_heat_by_the_lowest_three_branches_in_100_nm_grains": 62, "lattice_thermal_diffusivity_mm2_per_s": 0.92, "isochoric_heat_capacity_MJ_per_m3_K": 2.03, "heat_carriers": {"median_free_path_nm": 14, "median_speed_km_per_s": 2.2, "median_lifetime_ps": 6.2, "percent_of_heat_capacity_that_carries_half_the_heat": 0.99}, "heat_carriers_along_the_best_direction": {"median_speed_km_per_s": 2.0, "median_lifetime_ps": 6.4, "percent_of_heat_capacity_that_carries_half_the_heat": 0.62}, "heat_carriers_along_the_worst_direction": {"median_speed_km_per_s": 1.2, "median_lifetime_ps": 4.7, "percent_of_heat_capacity_that_carries_half_the_heat": 0.76}, "frequency_below_which_heat_is_carried_cm-1": {"50%": 45, "90%": 184}, "percent_of_heat_by_frequency_cm-1": {"0 to 50": 57, "50 to 100": 22, "100 to 150": 7, "150 to 200": 4, "200 to 250": 3, "250 to 300": 2, "over 300": 4}, "percent_of_heat_by_branch": {"1": 27, "2": 24, "3": 18, "4": 4, "5": 2, "6": 3, "7 to 63": 21}, "modes_that_carry_the_most_heat": [{"branch": 1, "at": "q = (1/9, 0, 0)", "equivalent_wavevectors": 2, "frequency_cm-1": 18, "speed_km_per_s": 2.8, "lifetime_ps": 48, "percent_of_heat": 4.4}, {"branch": 1, "at": "q = (1/9, −1/5, 0)", "equivalent_wavevectors": 2, "frequency_cm-1": 23, "speed_km_per_s": 2.4, "lifetime_ps": 32, "percent_of_heat": 2.5}, {"branch": 1, "at": "q = (1/9, −1/5, 1/5)", "equivalent_wavevectors": 2, "frequency_cm-1": 27, "speed_km_per_s": 2.5, "lifetime_ps": 31, "percent_of_heat": 2.5}, {"branch": 3, "at": "q = (1/9, −1/5, 0)", "equivalent_wavevectors": 2, "frequency_cm-1": 47, "speed_km_per_s": 4.5, "lifetime_ps": 8.5, "percent_of_heat": 2.5}, {"branch": 3, "at": "q = (0, 1/5, −1/5)", "equivalent_wavevectors": 2, "frequency_cm-1": 45, "speed_km_per_s": 4.3, "lifetime_ps": 8.4, "percent_of_heat": 2.3}, {"branch": 2, "at": "q = (0, 1/5, 0)", "equivalent_wavevectors": 2, "frequency_cm-1": 26, "speed_km_per_s": 3.0, "lifetime_ps": 18, "percent_of_heat": 2.3}, {"branch": 2, "at": "q = (1/9, −1/5, 0)", "equivalent_wavevectors": 2, "frequency_cm-1": 29, "speed_km_per_s": 2.6, "lifetime_ps": 20, "percent_of_heat": 2.0}, {"branch": 3, "at": "q = (0, 1/5, 0)", "equivalent_wavevectors": 2, "frequency_cm-1": 37, "speed_km_per_s": 3.8, "lifetime_ps": 8.9, "percent_of_heat": 1.9}], "heat_capacity_weighted_anharmonic_linewidth_percent_of_frequency": 2.6, "cubic_forces_at_classical_thermal_displacements_percent_of_harmonic": 14, "four_phonon_percent_of_heat_carrying_phonons_scattering": 12, "tunnelling_percent_of_conductivity": 16}, "structure": {"cell": {"a": 5.449, "b": 8.075, "c": 8.086, "alpha": 112.87, "beta": 96.01, "gamma": 107.41}, "sites": [["Y", "2i", 0.3409, 0.473, 0.2648], ["Co", "1a", 0, 0, 0], ["Te", "2i", 0.3719, 0.8515, 0.7365], ["S", "2i", 0.0788, 0.2689, 0.7788], ["O", "2i", 0.0418, 0.9186, 0.2162], ["O", "2i", 0.0547, 0.762, 0.8015], ["O", "2i", 0.1317, 0.6931, 0.3142], ["O", "2i", 0.2075, 0.4272, 0.9678], ["O", "2i", 0.2845, 0.2611, 0.673], ["O", "2i", 0.3697, 0.6089, 0.5737], ["O", "2i", 0.4018, 0.1625, 0.0788]], "relaxed_in": "r²SCAN+U (U = 2.3 eV on Co)", "starting_structure": "a calculated one from the Alexandria database"}, "ground_state": {"method": "r²SCAN+U", "program": "dft", "energy_above_hull_meV_per_atom": 0, "magnetic_order": "ferromagnetic", "kind_of_order_is_decided_in_this_method": false}, "notes_on_the_results": {"notes": ["The isotopes' scattering is by Tamura's formula, with each atom's density of modes from our own sum over 15,873 wavevectors, in place of phono3py's widths.", "The four-phonon rates are our own sum of the golden rule. Beside the quartic constants, their amplitude has the cubic ones in second order, which cancel much of the quartic term where stiff bonds swing.", "Resonances, which the three-phonon rates already count, are subtracted from the four-phonon ones, and a rate that then falls below zero is set to zero.", "The direction of the lowest principal value lies 29° from c.", "The mean conductivity may not be converged, since in the relaxation-time approximation it changes by 18% between a coarser mesh of phonons and this one.", "The value along b is rough, since in the relaxation-time approximation it changes by 29% between a coarser mesh of phonons and this one.", "The conductivity would be 13% higher without four-phonon scattering, and 1% lower in the relaxation-time approximation.", "Our own correction for the longest sound waves, which phono3py's mesh samples poorly, gives 14% of the conductivity.", "The grains' walls are taken to scatter every phonon. The conductivity in grains includes 0.29 W/(m K) of tunnelling, which was calculated again with the walls' scattering added to the modes' widths. The values by axis within one grain include tunnelling.", "Tunnelling isn't calculated again for the mean values without four-phonon scattering and with one isotope of each element, but is held at 0.29 W/(m K).", "By the fitted force constants, the lowest optical mode at Γ is 62 cm⁻¹, with 36% of its kinetic energy on O (12% on O5 and 11% on O3), 35% on Te and 25% on Y; and the lowest mode of the waves that double the cell, at q = (1/2, 0, 1/2), is 25 cm⁻¹, with 34% of its kinetic energy on O, 30% on Y and 21% on Te. Under 40 cm⁻¹ the fit can be off by tens of cm⁻¹, and can hide a weak instability. A mode can be low because its atoms are heavy, so these shares needn't show which atom is held most loosely.", "A separate calculation of its harmonic spectrum, by frozen waves, found no imaginary mode at its own wavevectors.", "The remaining notes are on the crystal's structure and ground state.", "The magnetic order is undecided, since the lowest states are too close to rank with confidence.", "The gap depends on the order: in r²SCAN+U and on the same k-points, another state, with opposed spins and no net moment, has a gap that is 0.11 eV wider."]}, "run_times": {"this_property": ["Drawing of randomly displaced supercells: 3 s on 4 vCPUs (AMD EPYC).", "r²SCAN+U single point, 146 runs (spin-polarised): from 24 s (63 atoms, 4 k-points) to 5.1 min (105 atoms, 4 k-points) on 16 vCPUs (Intel Xeon), summing to 2.8 h.", "PBEsol+U single point, 3 runs (21 atoms, spin-polarised): from 11 s (45 k-points) to 51 s (160 k-points) on 16 vCPUs (Intel Xeon), summing to 75 s.", "PBEsol+U single point, 2 runs (21 atoms, 24 k-points, spin-polarised, light settings): 16 to 20 s each on 4 vCPUs (Intel Xeon).", "PBEsol+U search for the lowest filling of the orbitals, 2 runs (21 atoms, 12 k-points, spin-polarised, light settings): 25 s to 3.3 min each on 4 vCPUs (Intel Xeon).", "PBEsol+U relaxation (21 atoms, 45 k-points, spin-polarised, 9 steps): 52 s on 16 vCPUs (Intel Xeon).", "PBEsol+U single point with band energies, 2 runs (21 atoms, 160 k-points, spin-polarised): 24 s (bands at 67 k-points) and 63 s (bands at 152 k-points) on 16 vCPUs (Intel Xeon).", "PBEsol+U DFPT permittivity and Born charges with their ground state (21 atoms, 45 k-points, further k-points of its own for the field's response, spin-polarised): 4.2 min on 16 vCPUs (Intel Xeon).", "phono3py and our own script, phonon Boltzmann transport with three-phonon scattering and randomly sampled four-phonon processes, after a fit of force constants to given forces (21 atoms, 225 three-phonon q-points): 24 min on 16 vCPUs (AMD EPYC).", "Together these used 54 vCPU-hours."]}}